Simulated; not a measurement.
{"formula": "Mg3CdTe4", "space_group": "P-4m2", "property": "point defect", "of": {"defect": "Al on Mg's site", "site": ["Mg", "2f", 0.5, 0.5, 0.2484]}, "method": {"name": "DD-RSH-CAM supercell at one k-point, with the atoms held where r²SCAN+rVV10 left them after a search in PBEsol, and corrected for its size", "program": "VASP 6.6.1, with our DFT code for the band gap and the permittivities, and pydefect 0.10.1 for the correction", "known_error": "Seventeen donors' levels were 0.19 eV from measured ones on average, but the six deeper than 0.1 eV were 0.4 off and the worst 1.7."}, "notes": ["VASP then ran DD-RSH-CAM on four of the defect's structures and on the perfect cell, with the atoms held. Those are the states that were stable in r²SCAN or might become so, and the hybrid hasn't tested any other charge. The valence-band top is the perfect cell's highest level, moved by r²SCAN's step from its k-point to the true top, and the gap of 3.4 eV is DD-RSH-CAM's by our DFT code. These values leave out spin–orbit coupling, which narrows the ground state's gap by 0.25 eV. DD-RSH-CAM's share of exact exchange falls from 100% at short range to 18% at long range, which is the inverse of the crystal's electronic permittivity, and is half way between at 0.4 Å.", "Only the nearest neighbours are listed, so longer bonds may be left out.", "The remaining notes are on the crystal's structure and ground state.", "The gap in r²SCAN+rVV10 is typically 20 to 30% too narrow, by our tests.", "With spin–orbit coupling a gap in r²SCAN+rVV10 is usually too narrow, so it needn't be nearer the real one than the gap without."], "caution": "Some of these results are doubtful; see the notes after them.", "values": {"host_band_gap_eV": 3.4, "stable_charges": [1, -1], "transition_levels": [{"charges": "+1/-1", "above_valence_band_eV": 2.88, "below_conduction_band_eV": 0.51}]}, "structure": {"cell": {"a": 4.571, "c": 12.894}, "sites": [["Mg", "1a", 0, 0, 0], ["Mg", "2f", 0.5, 0.5, 0.2484], ["Cd", "1d", 0, 0, 0.5], ["Te", "2g", 0, 0.5, 0.1243], ["Te", "2g", 0, 0.5, 0.6285]], "relaxed_in": "r²SCAN+rVV10", "starting_structure": "a calculated one, made by putting other elements into a structure from the Materials Project or the Crystallography Open Database and relaxing it with the learned potential PET-OMat"}, "ground_state": {"method": "r²SCAN+rVV10", "program": "our DFT code", "energy_above_hull_meV_per_atom": 2, "magnetic_order": "none"}, "notes_on_the_results": {"notes": ["Charges from +1 to −1 were calculated, in a supercell of 48 atoms whose images lie 10.2 Å apart. There, at one mean-value k-point, away from Γ, VASP relaxed ten defect structures with PBEsol, and then, with r²SCAN+rVV10, the best at each charge that the defect held. A relaxation stops, often at its first step in the second functional, once it is predicted to gain under 4 meV more in the first or 8 meV in the second, and that gain is counted. One that runs out of steps may have up to 50 meV left. The size correction (after Kumagai and Oba) uses a static permittivity of 7.8 to 7.9 by axis. Of two sites it is on the one that is lowest at a charge of +1, by 0.05 eV in PBEsol. Its other charges were started only there, and on another site its levels may differ.", "As the Fermi level rises through the gap, the defect's charge goes from +1 to −1. (+1/−1) lies 2.88 eV above the valence-band top and 0.51 eV below the conduction-band bottom. It takes more than one electron at once (negative U), and there the charge 0 lies 0.16 eV higher.", "Counting from the valence-band top, the study from r²SCAN+rVV10's energies, in HSE06's gap of 2.8 eV, has (+1/0) at 2.41 eV; (0/−1) unsettled at 2.63 eV. That puts (+1/0) 0.36 eV below HSE06's conduction-band bottom. That study's energy at a charge of 0 isn't plain r²SCAN's, whose self-interaction tends to spread a carrier. The trapped electron's energy is taken from its orbital, as calculated in the same structure without that carrier. Not all of that study's levels are settled.", "At a charge of +1, it has 4 Te at 2.65 Å, where Mg had 4 Te at 2.79 Å. At a charge of −1, it has 3 Te at 2.80 Å and 3 Mg at 3.07 to 3.13 Å, where Mg had 4 Te at 2.79 Å (of which 1 Te is now 4.41 Å away), and lies 1.9 Å off the site.", "With self-interaction taken out, the study in r²SCAN traps an electron 0.36 eV from the conduction-band bottom, at a charge of 0. Methods can differ by half an eV or more on such a carrier, even on one structure."]}, "run_times": {"this_property": ["Our DFT code, r²SCAN DFPT permittivity and Born charges with their ground state (8 atoms, 72 k-points, further k-points of its own for the field's response): 69 s on 4 vCPUs (AMD EPYC 9R45).", "Our DFT code, RPA@r²SCAN dielectric matrix at one q-point with its ground state (8 atoms, 4 k-points, 1,124 empty bands, 150 eV screening cutoff): 30 s on 16 vCPUs (AMD EPYC).", "Our DFT code, DD-RSH-CAM single point (8 atoms, 36 k-points): 33 s on 16 vCPUs (AMD EPYC).", "Our DFT code, DD-RSH-CAM's screened stand-in single point with band energies (8 atoms, 36 k-points, bands at 2 k-points): 48 s on 16 vCPUs (AMD EPYC).", "Our DFT code, r²SCAN single point, 2 runs (8 atoms): 7 s (32 k-points) and 13 s (128 k-points) on 4 vCPUs (Intel Xeon).", "Our DFT code, r²SCAN single point with band energies, 3 runs (8 atoms): from 9 s (32 k-points, bands at 3 k-points) to 15 s (147 k-points, bands at 4 k-points) on 4 vCPUs, summing to 38 s.", "Our DFT code, HSE06 single point with band energies (8 atoms, 36 k-points, bands at 2 k-points): 54 s on 16 vCPUs (AMD EPYC).", "Our DFT code, r²SCAN DFPT Γ-point phonons, permittivity and Born charges with their ground state (8 atoms, 72 k-points, further k-points of its own for the field's response): 49 s on 16 vCPUs (AMD EPYC).", "pydefect, finite-size charge corrections, 15 runs: 2 to 3 s each on 4 vCPUs, summing to 31 s.", "Its runs, timed or not, include those on the perfect crystal, and the semilocal search for the defect's structures."]}}